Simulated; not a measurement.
{"formula": "Tl6SI4", "space_group": "P4/mnc", "property": "the gap and the moments in a hybrid functional", "method": {"name": "a hybrid functional, starting from the crystal as relaxed in r²SCAN+rVV10", "program": "dft", "settings": {"hybrid": "PBE0"}, "run_in": "PBE0", "as_run": ["The DFT code calculated the crystal as relaxed in r²SCAN+rVV10, with no atom moved, in PBE0, which has 25% exact exchange at every range, with the rest of exchange and correlation from PBE."], "in_general": "Bands and any moments are made self-consistent in the hybrid from the ground state's magnetic order, with atoms held and without spin–orbit coupling. The less a crystal screens, the more exact exchange it needs. In our tests against 125 nonmagnetic solids' measured gaps, HSE06 was mostly nearer where PBE0 gave under 5 eV, which averaged 0.5 too wide. PBE0 was nearer above. Beyond 6.5 eV both fell short. The DFT code gives the levels and the moments, and our own scripts find the band edges among them.", "caveats": ["Spin–orbit coupling, which is left out, may narrow this gap. In our tests on 202 insulators with thallium, pooled over methods from PBE and r²SCAN to hybrids and G₀W₀, it took 0.15 eV off the gap in the median, and up to 1.0."]}, "notes": ["The DFT code calculated the crystal as relaxed in r²SCAN+rVV10, with no atom moved, in PBE0, which has 25% exact exchange at every range, with the rest of exchange and correlation from PBE."], "values": {"band_gap_by_PBE0_in_eV": 2.62}, "structure": {"cell": {"a": 9.123, "c": 9.635}, "sites": [["Tl", "4e", 0, 0, 0.2999], ["Tl", "8h", 0.1086, 0.3106, 0], ["S", "2a", 0, 0, 0], ["I", "8g", 0.1623, 0.6623, 0.25]], "relaxed_in": "r²SCAN+rVV10", "starting_structure": "a measured one from the Crystallography Open Database"}, "notes_on_the_results": {"notes": ["Band gap (PBE0): 2.62 eV, direct, at Γ. Spin–orbit coupling, which is left out, may narrow this gap. In our tests on 202 insulators with thallium, pooled over methods from PBE and r²SCAN to hybrids and G₀W₀, it took 0.15 eV off the gap in the median, and up to 1.0. r²SCAN+rVV10's own gap is 1.75 eV, and direct."]}, "run_times": {"this_calculation": ["PBE0 single point with band energies (22 atoms, 3×3×3 k-mesh, bands at 2 k-points): 66 s on 32 vCPUs (Intel Xeon)."]}}